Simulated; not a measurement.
{"formula": "HfTaC", "space_group": "P3m1", "property": "relaxed structure and formation energy", "method": {"name": "r²SCAN", "program": "dft", "known_error": "On alloys and other crystals with few anions or none in our tests, it missed measured formation enthalpies by 0.05 eV per atom and volumes by 1.5% on average. Its competing phases and elements may have used any of our builds. Put on one zero, their energies agreed within 0.13 meV per atom in nine of ten, but about one magnetic run in fifty ended in another state."}, "notes": ["A learned potential took the relaxation's first steps, and DFT finished it. No distortion of lower symmetry was looked for, except any that an order of spins or orbitals brings, so the crystal may be unstable against one.", "The values with spin–orbit coupling rest on a further run, with no atom moved and the spins started along c. All the others leave it out.", "The hull is built from a list of measured and predicted phases of these elements, in the same method. Most of those were relaxed by a learned potential and then loosely by DFT, which in a few left the potential's cell as it was.", "In our tests the cohesive energies of 22 transition metals missed by 0.4 eV per atom on average, and a compound carries its elements' errors in proportion.", "The states at the Fermi level are averaged over about 0.1 eV.", "The formation energy is relative to hcp Hf, bcc Ta and graphite.", "Our list of phases has no other structure of this formula, so none was compared."], "caution": "Some of these results are doubtful; see the notes after them.", "structure": {"cell": {"a": 3.176, "c": 5.119}, "sites": [["Hf", "1a", 0, 0, 0], ["Ta", "1b", "1/3", "2/3", 0.4996], ["C", "1c", "2/3", "1/3", 0.2633]], "relaxed_in": "r²SCAN", "before_relaxation": {"source": "a calculated one from the Alexandria database", "space_group": "P3m1", "cell": {"a": 3.185, "c": 5.141}, "sites": [["Hf", "1a", 0, 0, 0], ["Ta", "1b", "1/3", "2/3", 0.4996], ["C", "1c", "2/3", "1/3", 0.2629]]}}, "values": {"formation_energy_eV_per_atom": -0.676, "energy_above_hull_meV_per_atom": 78, "cohesive_energy_eV_per_atom": 7.99, "band_gap_eV": 0.0, "states_at_fermi_level_per_eV_per_atom": 0.77, "unenhanced_sommerfeld_coefficient_mJ_per_K2_per_mol_of_atoms": 1.82, "density_g_per_cm3": 13.79, "volume_Å3_per_atom": 14.91, "magnetic_order": "ferromagnetic", "kind_of_order_is_decided_in_this_method": false, "net_moment_μB_per_formula_unit": 0.36, "formation_energy_with_spin_orbit_eV_per_atom": -0.684, "band_gap_with_spin_orbit_eV": 0.0, "states_at_fermi_level_with_spin_orbit_per_eV_per_atom": 0.8, "dimensions_of_bonding": 3, "is_polar": true, "nearest_neighbours_Å": {"Ta–C": 2.2, "Hf–C": 2.28}, "neighbours": {"Hf": "3 C at 2.28 Å, 6 Ta at 3.15 Å and 6 Hf at 3.18 Å", "Ta": "3 C at 2.20 Å, 6 Hf at 3.15 Å and 6 Ta at 3.18 Å", "C": "3 Ta at 2.20 Å and 3 Hf at 2.28 Å [CTa₃Hf₃ octahedron]"}, "lowest_mixture_of_other_formulas": [{"formula": "Hf6C5", "space_group": "C2/m", "share_of_atoms": 0.611, "formation_energy_eV_per_atom": -1.04, "structure_is_from": "Alexandria"}, {"formula": "Ta", "space_group": "P-42_1m", "share_of_atoms": 0.222, "formation_energy_eV_per_atom": -0.01, "lies_below_the_elements_reference": true, "structure_is_from": "the Materials Project"}, {"formula": "Ta2C", "space_group": "P-3m1", "share_of_atoms": 0.167, "formation_energy_eV_per_atom": -0.698, "structure_is_from": "the Materials Project"}], "energy_above_that_mixture_meV_per_atom": 78}, "notes_on_the_results": {"notes": ["Through its 3 C, Hf shares edges with 3 Ta, and corners with 6 Hf (Hf–C–Hf 89°) and 3 Ta. Through its 3 C, Ta shares edges with 3 Hf, and corners with 3 Hf and 6 Ta (Ta–C–Ta 93°).", "The magnetic order is undecided, since the lowest states are too close to rank with confidence. DFT often gives a metal weak moments that the real one lacks, so this one's may not be real."]}, "run_times": {"relaxation_and_ground_state": ["The learned potential PET-MAD, first guess at the structure, which DFT may not use (3 atoms): 14 s on 4 vCPUs (AMD EPYC).", "r²SCAN single point, 9 runs: from 5 s (3 atoms, 847 k-points, light settings) to 41 s (6 atoms, 486 k-points, spin-polarised, light settings) on 4 vCPUs (AMD EPYC), summing to 2.0 min.", "r²SCAN single point (6 atoms, 576 k-points, spin-polarised, light settings): 14 s on 16 vCPUs (AMD EPYC).", "r²SCAN relaxation, 2 runs (3 atoms, 972 k-points): 15 s (5 steps) and 30 s (spin-polarised, 6 steps) on 4 vCPUs (AMD EPYC).", "r²SCAN relaxation, 2 runs (3 atoms, 5,616 k-points): 13 s (5 steps) and 31 s (spin-polarised, 6 steps) on 16 vCPUs (AMD EPYC).", "r²SCAN single point with band energies (3 atoms, 5,616 k-points, bands at 540 k-points, spin-polarised): 23 s on 16 vCPUs (AMD EPYC).", "r²SCAN single point with density of states (3 atoms, 3,564 k-points, spin-polarised): 43 s on 4 vCPUs (AMD EPYC).", "r²SCAN+SOC single point with density of states (3 atoms, 3,564 k-points): 34 s on 16 vCPUs (AMD EPYC).", "Together these used 46 vCPU-minutes."]}}